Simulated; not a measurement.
{"kind": "the pinning of a ferroelectric domain wall by a point defect", "material": "AlN", "phase": "wurtzite (P6₃mc), whose non-polar parent has flat hexagonal layers. That phase is assumed, and needn't be the stable one, nor switch in practice", "condition": "on its own relaxed lattice", "wall": "180° wall on (21-30), an IDB* with a kink every 2½ cells, whose step moves those kinks", "defect": "Sc in place of Al, neutral", "site": "at (0.333, 0.667, 0) of the non-polar parent's cell", "method": "Plane-wave PAW DFT at 0 K, with no applied field and no zero-point energy, in our DFT code, whose builds are named with the runs below. The main method is r²SCAN+rVV10, on whose forces the structures were relaxed. The periodic cell has 216 sites and two walls, and is 27 Å long. Its vectors are held at the clean cell's, midway through a step. The defect repeats every 8.2 Å along the wall, one to 82 Å², and every energy is for that area. One wall was put at 8 places, 1.0 Å apart. At each, the defect began on its own site, wherever the switching had carried that, and its diffusion wasn't searched. Deep in a domain the defect lies 8.5 Å or more from either wall. Each time DFT relaxed it, the learned potential PET-MAD then relaxed 11 shaken copies, and DFT tried the lowest other forms that it found, and those from the wall's other places, if any. A wall's stated distance leaves out any slide or lean of under a fifth of a step. At its lowest place, the host's moves and any empty site count from a clean cell whose wall lies only about there, which can shift them by 0.1 Å or more. A climbing elastic band joins each place to the next. It began on the clean wall's path, and on another too where PET-MAD found a lower one from other orders of the moving rows. The values in r²SCAN, PBEsol, LDA and HSE06 are single points on the main method's structures, stretched to each one's own lattice, which tend to agree better than separate relaxations would. Our DFT code's energies are on a shifted 2×2×1 k-mesh, at a cutoff of 540 eV (510 in HSE06). Its search for lower electronic states was on for each of those points, which were closed shells, without spin.", "numerical_checks": "For 55 cases in AlN, GaN and ZnO, a cell of 1.5 or 2 times the area, with longer columns, changed 54 bindings by 0.012 eV on average (7% of their mean size, and 0.15 eV at most, though some under 0.04 eV rose by half or more), and one by 0.22 eV, or 46% (GaN's N vacancy with a charge of +3, which took another form in the wider cell). But the barrier through the defect, less the clean wall's, fell in 46 of the 47 that have one, on average by about 100% of its mean size, and in nine enough to change its sign. For three defects in PbTiO₃, at 2.25 times the area, those two changes were 27% and 87%. For six at HfO₂'s Pbca wall, at twice the area, they were 7% and 104%, and for a charged vacancy the second changed sign. At another of HfO₂'s (010) walls three bindings fell by 8 to 38%, most for a charged vacancy that had held the wall partway through a step. So barriers, and such bindings, hold only for the cell that is named. Other walls of fluorites, and the niobates, hadn't been compared so. In 16 cases VASP's bindings on the same structures differed by 4% on average. Three times as many shaken copies changed none of 15 defects in AlN, HfO₂ and PbTiO₃ by over 1 meV, but shakes can miss a lower form altogether. Only fluorites can have had such starts, and the method says if they did. ", "series": ["The 180° wall on (21-30), an IDB* with a kink every 2½ cells, whose step moves those kinks, in AlN, on its own relaxed lattice, with a defect at (0.333, 0.667, 0) of the non-polar parent's cell, in a supercell of 216 sites, changing the defect", "The 180° wall on (21-30), an IDB* with a kink every 2½ cells, whose step moves those kinks, in AlN, with Sc in place of Al, neutral, at (0.333, 0.667, 0) of the non-polar parent's cell, changing the biaxial strain", "The 180° wall on (21-30), an IDB* with a kink every 2½ cells, whose step moves those kinks, in AlN, with Sc in place of Al, neutral, at (0.333, 0.667, 0) of the non-polar parent's cell, changing the cell's width"], "lab_check": "No measured barrier or binding energy was found, nor any directly measured wall energy, so those are unchecked. The main method met five of six marks on walls' structure and gap, which were set beforehand. At GaN's (10-10) wall one domain's Ga layers lie 7.5 pm along c from the other's N layers, against a measured 8 ± 1 (7% less), and the wall expands by 4.7 pm, against 0 ± 4, which is the miss (1.7% of the planes' spacing; Labat et al., doi:10.1021/acsnano.5b03857). That plane is lower than (11-20), as is seen. The gap there is unchanged within 0.4%, where luminescence suggests a fall of 0.55% (arXiv:1607.04036). That met its mark only barely, so small changes of a gap shouldn't be trusted. In GaN with 31% Sc, the steps between facing columns are 2% larger for the metals, and 15% smaller for N, than those imaged in a film that its authors modelled at that share (arXiv:2312.08645).", "frame": "The wall lies in the xy plane, with the domain A above it and B below, and a step moves it upwards, so that B grows. From the non-polar parent, A's cations are shifted against its anions towards +x, and B's towards −x, and at a 90° wall both towards +z as well. A row is a line of atoms along x.", "meanings": "The binding energy is how far the lowest of the wall's places lies below the defect deep in the domain that it prefers. It's about zero or negative for a defect that repels the wall. The highest climb is the largest rise from any place to a later one as the wall passes, where steps beyond those calculated are taken to have the clean barrier.", "binding_energy_eV": {"r²SCAN+rVV10": 0.075, "r²SCAN": 0.068, "PBEsol": 0.085, "LDA": 0.09, "HSE06": 0.077}, "energy_deep_in_B_less_that_deep_in_A_eV": {"r²SCAN+rVV10": 0.0, "r²SCAN": 0.0, "PBEsol": 0.0, "LDA": 0.0, "HSE06": 0.0}, "clean_wall's_barrier_eV": {"r²SCAN+rVV10": 1.025, "r²SCAN": 1.027, "PBEsol": 0.94, "LDA": 0.976, "HSE06": 1.011}, "barrier_of_the_step_through_the_defect_upwards_and_downwards_eV": {"r²SCAN+rVV10": [0.843, 0.855], "r²SCAN": [0.853, 0.864], "PBEsol": [0.772, 0.782], "LDA": [0.798, 0.808], "HSE06": [0.838, 0.85]}, "highest_climb_to_pass_the_defect_upwards_and_downwards_eV": {"r²SCAN+rVV10": [1.178, 1.116], "r²SCAN": [1.173, 1.118], "PBEsol": [1.083, 1.024], "LDA": [1.13, 1.068], "HSE06": [1.158, 1.093]}, "agreement": "The methods agree on the sign of the defect's binding energy to the wall, and span 24% of the largest value. The methods agree on the sign of the barrier of the step through the defect, as the mean of its two directions, less the clean wall's, and span 7% of the largest value. The methods agree on the sign of the highest climb to pass the defect, in the harder direction, less the clean wall's barrier, and span 7% of the largest value.", "as_the_wall_passes": {"states": ["defect deep in A", "wall 3.4 Å below the defect", "top of band 1", "wall 2.4 Å below the defect", "top of band 2", "wall 1.4 Å below the defect", "top of band 3", "wall 0.3 Å below the defect", "top of band 4", "wall 0.7 Å above the defect", "top of band 5", "wall 1.7 Å above the defect", "top of band 6", "wall 2.7 Å above the defect", "top of band 7", "wall 3.7 Å above the defect", "defect deep in B"], "energies_eV": {"r²SCAN+rVV10": [0.0, -0.025, 1.024, 0.028, 1.028, -0.075, 0.953, -0.048, 0.796, -0.059, 1.058, 0.043, 1.103, 0.039, 1.053, -0.013, 0.0], "r²SCAN": [0.0, -0.025, 1.025, 0.027, 1.034, -0.068, 0.962, -0.04, 0.813, -0.052, 1.06, 0.043, 1.105, 0.039, 1.055, -0.013, 0.0], "PBEsol": [0.0, -0.019, 0.94, 0.02, 0.925, -0.085, 0.855, -0.067, 0.705, -0.078, 0.954, 0.028, 0.999, 0.029, 0.959, -0.01, 0.0], "LDA": [0.0, -0.02, 0.978, 0.022, 0.959, -0.09, 0.886, -0.072, 0.726, -0.082, 0.995, 0.03, 1.039, 0.031, 0.997, -0.01, 0.0], "HSE06": [0.0, -0.022, 1.008, 0.023, 1.01, -0.077, 0.936, -0.053, 0.785, -0.064, 1.032, 0.036, 1.081, 0.034, 1.033, -0.011, 0.0]}}, "in_r²SCAN+rVV10": {"clean_wall_energy_mJ_per_m2": 292, "single_domain": {"lattice_Å": {"a": 3.104, "c": 4.973}, "change_of_polarisation_as_the_wall_passes_by_Berry_phases_µC_per_cm2": 269.7}, "deep_in_A": {"Sc in place of Al": {"distances_to_the_nearest_counter_ions_Å": [2.04, 2.04, 2.04, 2.07, 2.95], "Bader_charge": 1.88}, "furthest_move_of_a_host_atom": "N, by 0.18 Å"}, "deep_in_B": {"Sc in place of Al": {"distances_to_the_nearest_counter_ions_Å": [2.04, 2.04, 2.04, 2.07, 2.95], "Bader_charge": 1.88}, "furthest_move_of_a_host_atom": "N, by 0.18 Å"}, "at_the_lowest_of_the_wall's_places": {"Sc in place of Al": {"distances_to_the_nearest_counter_ions_Å": [2.03, 2.03, 2.03, 2.13, 2.8], "Bader_charge": 1.89}, "furthest_move_of_a_host_atom": "N, by 0.20 Å"}}, "from_the_last_filled_level_to_the_first_empty_one_on_the_k-mesh_deep_in_A_deep_in_B_and_at_the_lowest_place_eV": {"r²SCAN+rVV10": [5.32, 5.32, 5.05], "HSE06": [6.23, 6.23, 6.01], "with_the_walls_and_no_defect": {"r²SCAN+rVV10": 5.59, "HSE06": 6.35}}, "structure_in_r²SCAN+rVV10": {"about": "The atoms within 3.9 Å of the defect at the lowest of the wall's places, in Å from it.", "atoms": ["Sc 0.000 0.000 0.000", "N -0.467 1.940 0.363", "N -0.472 -1.288 1.497", "N 0.102 -0.626 -1.932", "N 2.126 -0.003 -0.018", "Al 1.997 -0.603 -1.798", "N -2.797 0.010 0.016", "Al -2.333 1.818 0.340", "Al -2.338 -1.205 1.400", "Al 0.180 2.369 2.057", "Al 0.176 -2.964 1.040", "Al 0.175 -0.609 3.099", "Al 0.173 2.997 -1.015", "Al 2.667 -1.170 1.337", "Al 2.672 1.750 0.313", "Al -0.503 -2.336 -2.161", "Al -0.512 0.603 -3.158", "Al -2.969 -0.594 -1.781", "N -0.395 -3.482 -0.677", "N -0.415 1.164 3.387", "N 0.069 2.344 -2.790", "N 2.078 2.343 2.020", "N 2.071 -2.932 1.012", "N 2.075 -0.593 3.045", "N 2.088 2.941 -1.015"]}, "run_times": ["r²SCAN+rVV10 relaxation of the unit cell in our DFT code, with starts or steps proposed by the learned potential PET-MAD, and its Berry phases (4 atoms): 26 s on 8 vCPUs (AMD EPYC).", "r²SCAN+rVV10 relaxations and elastic bands of a clean wall in our DFT code, with starts or steps proposed by the learned potential PET-MAD (108 atoms): 710 s on 8 vCPUs (AMD EPYC).", "r²SCAN+rVV10 single points in our DFT code, with a search for lower electronic states, 3 runs (108 to 216 atoms): 142 to 2,014 s each on 8 vCPUs (AMD EPYC).", "r²SCAN+rVV10 relaxations and elastic bands of the clean wall in the defect's cell, in our DFT code, with starts or steps proposed by the learned potential PET-MAD (216 atoms): 2,170 s on 16 vCPUs (AMD EPYC).", "r²SCAN+rVV10 relaxations of the defect with the wall at one place, in our DFT code, with starts or steps proposed by the learned potential PET-MAD, 10 runs (216 atoms): 122 to 153 s each on 8 vCPUs (AMD EPYC).", "r²SCAN+rVV10 relaxations in our DFT code, where the defect's forms at the wall's places differed, from each other's: 8 s on 8 vCPUs (AMD EPYC).", "r²SCAN+rVV10 elastic bands of one step of the wall, in our DFT code, with starts or steps proposed by the learned potential PET-MAD, 7 runs (216 atoms): 741 to 831 s each on 8 vCPUs (AMD EPYC).", "r²SCAN relaxation of the unit cell in our DFT code, with starts or steps proposed by the learned potential PET-MAD, and its Berry phases (4 atoms): 22 s on 8 vCPUs (AMD EPYC).", "r²SCAN single points in our DFT code, with a search for lower electronic states, 2 runs (216 atoms): 356 to 1,494 s each on 8 vCPUs (AMD EPYC).", "PBEsol relaxation of the unit cell in our DFT code, with starts or steps proposed by the learned potential PET-MAD, and its Berry phases (4 atoms): 20 s on 8 vCPUs (AMD EPYC).", "PBEsol single points in our DFT code, with a search for lower electronic states, 2 runs (216 atoms): 223 to 424 s each on 8 vCPUs (AMD EPYC).", "LDA relaxation of the unit cell in our DFT code, with starts or steps proposed by the learned potential PET-MAD, and its Berry phases (4 atoms): 17 s on 8 vCPUs (AMD EPYC).", "LDA single points in our DFT code, with a search for lower electronic states, 2 runs (216 atoms): 212 to 406 s each on 8 vCPUs (AMD EPYC).", "HSE06 relaxation of the unit cell in our DFT code, with starts or steps proposed by the learned potential PET-MAD (4 atoms): 19 s on 8 vCPUs (AMD EPYC).", "HSE06 single points in our DFT code, with a search for lower electronic states, 2 runs (216 atoms): 95 to 189 s each on one H200."]}